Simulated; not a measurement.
{"formula": "C15H9F5N2O3", "space_group": "P-1", "property": "refractive index and optical absorption", "method": {"name": "r²SCAN+rVV10 by independent particles, moved to HSE06's gap, without excitons, local fields, phonons or spin–orbit coupling", "program": "dft", "known_error": "In our tests on three crystals of molecules or rare-gas atoms the refractive index was 6 to 9% too high, partly because their relaxed cells are denser than the measured ones."}, "notes": ["Local fields, which are strong in a molecule or a molecular ion, would lower the index most along its bonds, and can halve the birefringence, though they hardly changed a carbonate's.", "The onsets rest on HSE06's gap, which is too narrow in such crystals, and leave out excitons, which lower a real edge and so take back much of that error, or reverse it. In our two tests, that gap lay 0.3 and 0.4 eV above the measured edge of absorption.", "Coordinates of k are in the reciprocal axes of the conventional cell.", "The remaining notes are on the crystal's structure and ground state.", "In a crystal of molecules, the gap in r²SCAN+rVV10 was typically 35 to 45% narrower than by G₀W₀ in our tests."], "values": {"refractive_index_at_long_wavelengths": 1.76, "electronic_permittivity": 3.09, "refractive_index_at_589_nm": 1.82, "refractive_index_at_589_nm_by_polarisation": {"at 36° from a": 1.67, "at 29° from c": 1.75, "at 22° from b": 2.02}, "birefringence_at_long_wavelengths": 0.284, "birefringence_at_589_nm": 0.354, "abbe_number": 15, "onset_of_direct_absorption_at_1_per_μm_eV": 3.54, "onset_above_band_gap_eV": 0.03, "onset_of_direct_absorption_at_10_per_μm_eV": 3.75, "direct_absorption_at_589_nm_per_μm": 0, "efficiency_of_an_ideal_solar_cell_0.5_μm_thick_by_direct_absorption_percent": 1.1}, "structure": {"cell": {"a": 4.634, "b": 12.943, "c": 12.829, "alpha": 63.2, "beta": 85.23, "gamma": 84.36}, "sites": [["C", "2i", 0.0293, -0.0049, 0.2385], ["C", "2i", 0.023, 0.4138, 0.6834], ["C", "2i", 0.057, 0.2665, 0.6174], ["C", "2i", 0.0746, 0.2068, 0.1135], ["C", "2i", 0.1467, 0.7921, 0.2924], ["C", "2i", 0.1441, 0.1075, 0.2156], ["C", "2i", 0.1458, 0.3701, 0.6079], ["C", "2i", 0.1683, 0.223, 0.5305], ["C", "2i", 0.1906, 0.6407, 0.232], ["C", "2i", 0.192, 0.3114, 0.0832], ["C", "2i", 0.2765, 0.7462, 0.2181], ["C", "2i", 0.3284, 0.1192, 0.2893], ["C", "2i", 0.3837, 0.3192, 0.1566], ["C", "2i", 0.4498, 0.2227, 0.2608], ["C", "2i", 0.4942, 0.8114, 0.1235], ["H", "2i", -0.013, 0.2094, 0.4897], ["H", "2i", 0.2814, 0.6024, 0.1758], ["H", "2i", 0.304, 0.2857, 0.4627], ["H", "2i", 0.3069, 0.4171, 0.5414], ["H", "2i", 0.2967, 0.1405, 0.5706], ["H", "2i", 0.3232, 0.1684, 0.8419], ["H", "2i", 0.3956, 0.8937, 0.0594], ["H", "2i", 0.4393, 0.9188, 0.2629], ["H", "2i", 0.4223, 0.2395, 0.9219], ["O", "2i", -0.0052, 0.5651, 0.7331], ["O", "2i", 0.2254, 0.0092, 0.7785], ["O", "2i", 0.3302, 0.5634, 0.6058], ["N", "2i", 0.1225, 0.5216, 0.6735], ["N", "2i", 0.2246, 0.9023, 0.2742], ["F", "2i", 0.0977, 0.7976, 0.9625], ["F", "2i", 0.1285, 0.4026, 0.9824], ["F", "2i", 0.3935, 0.0297, 0.3914], ["F", "2i", 0.3668, 0.7708, 0.6685], ["F", "2i", 0.5048, 0.4175, 0.1269]], "relaxed_in": "r²SCAN+rVV10", "starting_structure": "a measured one from the Crystallography Open Database"}, "ground_state": {"method": "r²SCAN+rVV10", "program": "dft", "energy_above_hull_meV_per_atom": 400, "magnetic_order": "none"}, "notes_on_the_results": {"notes": ["Every transition is moved up by 0.83 eV, which makes the least direct gap 3.54 eV, as in HSE06. The band gap in HSE06 is 3.51 eV, and without phonons nothing is absorbed between the two.", "The transition across r²SCAN+rVV10's least direct gap, at the zone-boundary point k = (0.5, 0, 0.5), is weak: its Kane energy 2|p|²/m is 0.45 eV, as a mean over polarisations. The first transition at that point whose mean Kane energy is 1 eV or more lies 1.61 eV higher.", "Some polarisation reaches 1 per μm at 3.54 eV, and at 3.83 eV all of them do, a spread of 0.29 eV. The first polarisation lies at 21° from b and the last at 49° from c, 89° apart.", "Up to 11 eV, the mean ε₂, smoothed by 0.1 eV, has 5 peaks, of which the lowest in energy and the most prominent are 3.4 at 3.9 eV, 3.6 at 5.4 eV, 3.6 at 5.9 eV and 0.69 at 8.3 eV.", "The remaining notes are on the crystal's structure and ground state.", "Its volume ends 7% smaller than in the measured structure from which it began. The calculation leaves out thermal and zero-point expansion."]}, "run_times": {"this_property": ["HSE06 single point with band energies (68 atoms, 16 k-points, bands at 5 k-points): 57 s on 32 vCPUs (Intel Xeon).", "r²SCAN+rVV10 single point with independent-particle optics (68 atoms, 24 k-points, 12-point k-mesh for the optics, 297 bands, k·p interpolation between the k-points): 84 s on 16 vCPUs (Intel Xeon).", "r²SCAN+rVV10 single point with independent-particle optics (68 atoms, 24 k-points, 1 k-point for the optics, 95 empty bands): 73 s on 16 vCPUs (Intel Xeon).", "Together these used 72 vCPU-minutes."]}}